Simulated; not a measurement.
{"formula": "Y2MgNiO6", "space_group": "P2_1/c", "property": "spin–orbit splittings at the band edges", "method": {"name": "r²SCAN with spin–orbit coupling", "program": "dft", "known_error": "In our tests on 11 semiconductors with no atom heavier than tellurium, r²SCAN's split-off energies were typically 5% under the measured ones (in Carrier and Wei, arXiv:cond-mat/0403409), while its gaps are usually too narrow, and its spin splittings have had only one test against measurement (Sakano et al., arXiv:1205.3005)."}, "notes": ["The bands, and so the gap, were made self-consistent with spin–orbit coupling, with no atom moved.", "The crystal has an inversion, which with time reversal keeps every level twofold, so no band's spins are split.", "Coordinates of k are in the reciprocal axes of the conventional cell.", "The remaining notes are on the crystal's structure and ground state.", "In a compound of low-spin Fe, Co or Ni without moments, the gap in r²SCAN+U can be too wide as well as too narrow."], "values": {"r²SCAN_gap_without_the_coupling_eV": 1.89, "r²SCAN_gap_with_the_coupling_eV": 1.87, "valence_top_at": "zone-boundary point k = (0.5, 0.5, −0.5)", "conduction_bottom_at": "zone-boundary point k = (0.5, 0.5, −0.5)", "valence_spin_splitting_meV": 0, "valence_spin_splitting_coefficient_α_eV_Å": 0, "conduction_spin_splitting_meV": 0, "conduction_spin_splitting_coefficient_α_eV_Å": 0}, "structure": {"cell": {"a": 5.212, "b": 5.481, "c": 9.087, "beta": 124.79}, "sites": [["Y", "4e", 0.2658, 0.0666, 0.7491], ["Mg", "2a", 0, 0, 0], ["Ni", "2d", 0.5, 0, 0.5], ["O", "4e", 0.1627, 0.0312, 0.2606], ["O", "4e", 0.2563, 0.6898, 0.0484], ["O", "4e", 0.3682, 0.212, 0.0531]], "relaxed_in": "r²SCAN+U (U = 2.4 eV on Ni)", "starting_structure": "a calculated one from the Open Quantum Materials Database"}, "ground_state": {"method": "r²SCAN+U", "program": "dft", "energy_above_hull_meV_per_atom": 13, "magnetic_order": "none"}, "notes_on_the_results": {"notes": ["Without the coupling, neither edge is a threefold level that lies clear of the other bands, so no split-off energy is given."]}, "run_times": {"this_property": ["r²SCAN single point (20 atoms, 48 k-points): 10 s on 4 vCPUs (AMD EPYC).", "r²SCAN single point (20 atoms, 200 k-points): 14 s on 16 vCPUs (AMD EPYC).", "r²SCAN single point with band energies, 2 runs (20 atoms, 48 k-points): 7 s (bands at 40 k-points) and 9 s (bands at 104 k-points) on 16 vCPUs (AMD EPYC).", "r²SCAN+SOC single point with band energies (20 atoms, 48 k-points, with a search for the band edges over many further k-points): 12 s on 16 vCPUs (AMD EPYC).", "Together these used 12 vCPU-minutes."]}}